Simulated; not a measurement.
{"formula": "Sc4NiPt2", "space_group": "R-3m", "property": "optical response and colour of a metal", "method": {"name": "r²SCAN", "program": "dft", "known_error": "In our tests on 21 metals, its reflectance near 633 nm missed the measured one by 4 percentage points in the median, but by 19 to 28 in copper, TiN and AuAl₂, and in an earlier test by 38 in VN."}, "notes": ["The spectrum is that of independent particles, without local fields or spin–orbit coupling. The free electrons' damping isn't calculated, but taken as 0.1 eV. The transitions between bands are smeared by 0.1 eV, and their lifetimes, which would smooth peaks and dips, are left out.", "A reflectance is a flat surface's at normal incidence, and the colour is that of its mirror reflection in daylight. They and ε are means over polarisations. The film is free-standing and has that mean ε, and the sunlight is AM1.5G. The sphere is far smaller than the wavelength, and a value for a range is a mean over photon energy. The dip is the lowest clear local minimum from 390 to 750 nm, and its place is only rough.", "The lowest plasmon is taken as the first energy at which ε₁ rises through zero with an ε₂ under 2, or under 5 if that zero is sharp. The strongest peak of energy loss can lie far higher. Over 8 eV ε₁ often grazes zero, so the plasmon can be many eV wide, and another zero could have counted. Its energy hasn't been tested against measurement."], "values": {"unscreened_plasma_energy_of_free_electrons_eV": 3.46, "least_unscreened_plasma_energy_over_polarisations_eV": 3.2, "polarisation_of_plasmon_and_onset": "across c", "lowest_plasmon_eV": 12.16, "interband_onset_eV": null, "reflectance_percent": {"450 nm": 33, "550 nm": 36, "633 nm": 54, "650 nm": 55}, "permittivity_at_633_nm": {"ε1": -4.4, "ε2": 11}, "dip_in_reflectance": {"wavelength_nm": 460, "reflectance_percent": 33}, "interband_ε2": {"0.5 eV": 38, "0.75 eV": 36, "1 eV": 38, "1.25 eV": 26, "1.5 eV": 21, "2 eV": 9.5, "3 eV": 9.3, "5 eV": 9.1}, "plasmonic_quality_−ε1/ε2_at_633_nm": 0.42, "colour_CIELAB": {"L*": 69, "a*": 11, "b*": 8, "C*": 14}, "sunlight_absorbed_by_an_opaque_piece_percent": 47, "daylight_through_a_10_nm_film_percent": 46, "width_of_hyperbolic_range_eV": 0.0, "absorption_of_a_small_sphere_in_water_um2_per_um3": {"400 to 700 nm": 21, "700 to 1350 nm": 6.3}, "mean_interband_ε2_from_800_to_2500_nm": 32}, "structure": {"cell": {"a": 4.554, "c": 22.183}, "sites": [["Sc", "6c", 0, 0, 0.1256], ["Sc", "6c", 0, 0, 0.3762], ["Ni", "3a", 0, 0, 0], ["Pt", "6c", 0, 0, 0.2517]], "relaxed_in": "r²SCAN", "starting_structure": "a calculated one from the Alexandria database"}, "ground_state": {"method": "r²SCAN", "program": "dft", "energy_above_hull_meV_per_atom": 9, "magnetic_order": "none"}, "notes_on_the_results": {"notes": ["The free electrons' plasma energy is 3.46 eV (3.6 across c and 3.2 along c). The plasmon is given for light polarised across c, where the crystal conducts best. That polarisation's ε₁ first rises through zero at 0.79 eV, but with an ε₂ of 33 that is too damped to count as a plasmon. The lowest zero that is sharp, or has little loss, is the plasmon at 12.16 eV.", "Up to 8 eV, the mean ε₂ of the transitions between bands has a local peak of 11 at 4.3 eV. For light polarised across c, the ε₂ of the transitions between bands is already over 1 at 0.3 eV, the lowest energy that is looked at, so no onset is given. A clear window, in which it stays under 1 just above the plasmon, is looked for only where the plasmon lies under 5 eV.", "At 633 nm, depending on the polarisation, it reflects 53% across c and 56% along c, a contrast of 3 points.", "Between 0.5 and 5 eV, a small sphere of it in water absorbs with its most prominent peak at 2.12 eV, where its cross-section for each volume is 27 μm² per μm³ and ε is −1.8 + 7.1i for the polarisation that absorbs most. By 5 eV that cross-section has risen further, to 51. The sphere's plasmon needs ε₁ near −3.5 and a small ε₂.", "From 0.51 eV to 0.78 eV, ε₁ is negative for one polarisation and positive for another, and that is the widest of several such stretches. But to count as hyperbolic it has to be larger in size than ε₂ in both, and no such range is 0.05 eV wide. Within that stretch it comes nearest at 0.68 eV, where ε is −6.2 + 34i across c and 8.7 + 49i along c."]}, "run_times": {"this_property": ["r²SCAN single point with independent-particle optics (7 atoms, 500 k-points, 124 bands, k·p interpolation between the k-points): 71 s on 4 vCPUs (AMD EPYC)."]}}